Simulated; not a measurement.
{"reaction": "Ni(CO)3(PF3) → Ni(CO)3 + PF3", "what": "Loss of PF3 from tricarbonyl(trifluorophosphine)nickel as a neutral molecule, in the gas", "ligands": {"CO": "carbonyl", "PF3": "trifluorophosphine"}, "about": "Each species is calculated as one uncharged molecule in vacuum, in its lowest form found, whatever its form in a real solid, liquid or vapour. Molecules are chosen to fill series, and some have never been made.", "series": ["Loss of L from Ni(CO)3L as a neutral molecule, in the gas"], "method": {"program": "The DFT code, in Gaussian basis sets, with all electrons and scalar relativity (X2C).", "structures": "Shapes, conformers and spins were searched with the learned potential OrbMol-v2. The lowest few of each spin were then relaxed in PBE0-D3(BJ), which also gave the harmonic vibrations. That used x2c-TZVPPall on C and H, and the energies' basis on other atoms.", "energies": "Single points on those structures, each with a search for lower electronic states, in x2c-TZVPPall (quadruple zeta from K on) with added diffuse functions, and with no counterpoise correction. Open shells are unrestricted, and so is a singlet where that lowers it. Each species has the spin that is lowest in ωB97M-V, which is the main method. ωB97M(2) is a double hybrid.", "CCSD(T)": "On restricted Hartree–Fock orbitals, in x2c-TZVPPall, plus MP2's change on going to x2c-QZVPPall with added diffuse functions. Hf to Hg instead have cc-pwCVTZ-PP and cc-pwCVQZ-PP, with core potentials. The valence is correlated, with any shells just under it, and the rest is frozen. It isn't extrapolated to a complete basis.", "thermal_terms": "An ideal gas at 1 bar, of rigid rotors with PBE0-D3(BJ)'s unscaled harmonic vibrations. The entropy of modes under about 100 cm⁻¹ is damped by Grimme's formula. Only one conformer counts, so entropies and free energies of floppy molecules are rough. All the methods share these terms, and the spin–orbit shift.", "charges_and_bond_orders": "Intrinsic charges and spin populations come from the DFT code's own form of intrinsic atomic orbitals, and bond orders are Wiberg–Mayer indices in similar orbitals.", "spin_orbit_coupling": "Only degenerate radicals' first-order lowering is counted, from their PBE0 orbitals, or for a free atom from the DFT code's built-in PBE atom."}, "check_against_measurements": "On 25 measured binding enthalpies of neutral ligands (mostly CO on transition metals, and amines and ethers on group 13), ωB97M-V is off by a mean of 13 kJ/mol (12%), and misses the marks that were set beforehand. Its changes between like molecules are 52% off, and 23 of the 27 clear ones have the right sign. The other methods' mean errors are PBE0-D3(BJ) 14% (a miss), r²SCAN-D4 17% (a miss), ωB97M(2) 27% (a miss), CCSD(T) 9.9% on 18. CCSD(T)'s leaves out 2 cases with a free Cu atom or opposed spins, withheld by a rule made after this check showed that such values can be far off.", "check_of_the_search": "Of 139 random reactions that were searched again, with 2.5 times the effort and other random starts, 0 of 263 species and 2 of 32 saddles came out over 4 kJ/mol lower. The largest fall in a barrier was 41 kJ/mol (13%). The reaction enthalpies moved by a mean of 0.1 kJ/mol (0.04%). That leaves out 1 whose repeat hadn't ended.", "doubts": ["Some of these results are doubtful; see the notes after them."], "products_less_reactants": {"enthalpy_at_298_K_kJ_per_mol": {"ωB97M-V": 102.7, "PBE0-D3(BJ)": 110.4, "r²SCAN-D4": 129.1, "ωB97M(2)": 150.5, "CCSD(T)": 126.8}, "agreement": "The 5 values agree on its sign. They span 48 kJ/mol, or 47% of ωB97M-V's.", "its_parts_kJ_per_mol": {"ωB97M-V electronic energy": 109.8, "spin–orbit shift": 0.0, "PBE0-D3(BJ) zero-point energy": -7.1, "heating to 298 K": 0.0}, "PBE0-D3(BJ)_entropy_at_298_K_J_per_mol_K": 165, "ωB97M-V_Gibbs_energy_at_1_bar_kJ_per_mol": {"298 K": 53, "500 K": 18, "700 K": -17}, "D3(BJ)_dispersion's_part_of_PBE0's_value_kJ_per_mol": 13.3}, "the_broken_bond_in_PBE0-D3(BJ)": {"ligand": "PF3", "distances_Å": {"Ni–P": 2.098}, "bond_order": 0.49, "relaxed_force_constant_N_per_m": 172, "ligand's_intrinsic_charge_e": -0.02, "ligand's_Bader_charge_e": 0.02, "electronic_energy_to_part_the_unrelaxed_fragments_kJ_per_mol": 157, "their_relaxation_afterwards_kJ_per_mol": {"the rest": -40, "the ligand": -1}}, "repeat_with_ωB97M-V's_structures": {"reaction": {"enthalpy_at_298_K_kJ_per_mol": {"ωB97M-V": 103.1, "PBE0-D3(BJ)": 110.1, "r²SCAN-D4": 128.4, "ωB97M(2)": 150.2}, "change_from_the_first_kJ_per_mol": {"ωB97M-V electronic energy": 0.4, "zero-point energy": 0.2}}}, "ceilings_on_the_rate": {"method": "A rough ceiling, as no path was searched: the equilibrium constant, times the rate at which the two products would rejoin if every collision of hard spheres 5 Å across did so, and at most kT/h. A barrier to rejoining, a change of spin or the need to line up makes the real rate lower, perhaps by powers of ten. It's the forward rate alone, in the high-pressure limit, so a small molecule at a reactor's pressure can be far slower, and a surface far faster. The rates aren't checked against measurements, and an error of 10 kJ/mol changes one 8-fold at 300 °C. The methods share their entropies, whose error can be tenfold too, and isn't in the spread.", "200 °C": {"log10_of_the_rate_per_s": {"ωB97M-V": 7.2, "PBE0-D3(BJ)": 6.4, "r²SCAN-D4": 4.3, "ωB97M(2)": 1.9, "CCSD(T)": 4.5}, "spread_across_methods_in_powers_of_ten": 5.3, "in_ωB97M-V": {"set_by": "the products' parting", "ΔH_kJ_per_mol": 100, "log10_of_the_prefactor_of_exp(−ΔH/RT)_per_s": 18.3}}, "300 °C": {"log10_of_the_rate_per_s": {"ωB97M-V": 9.2, "PBE0-D3(BJ)": 8.5, "r²SCAN-D4": 6.8, "ωB97M(2)": 4.9, "CCSD(T)": 7.0}, "spread_across_methods_in_powers_of_ten": 4.4, "in_ωB97M-V": {"set_by": "the products' parting", "ΔH_kJ_per_mol": 99, "log10_of_the_prefactor_of_exp(−ΔH/RT)_per_s": 18.2}}, "400 °C": {"log10_of_the_rate_per_s": {"ωB97M-V": 10.6, "PBE0-D3(BJ)": 10.0, "r²SCAN-D4": 8.5, "ωB97M(2)": 6.9, "CCSD(T)": 8.7}, "spread_across_methods_in_powers_of_ten": 3.7, "in_ωB97M-V": {"set_by": "the products' parting", "ΔH_kJ_per_mol": 97, "log10_of_the_prefactor_of_exp(−ΔH/RT)_per_s": 18.2}}}, "species": [{"species": "Ni(CO)3(PF3)", "name": "tricarbonyl(trifluorophosphine)nickel", "formula": "C3F3NiO3P", "spin": "singlet", "starts_relaxed": {"by the learned potential": 16, "by DFT, until clearly higher": 3}, "in_PBE0-D3(BJ)": {"bonds_to_the_centre": [{"ligand": "CO", "count": 3, "distances_Å": {"Ni–C": 1.799}, "bond_order": 0.6, "relaxed_force_constant_N_per_m": 234, "ligand's_intrinsic_charge_e": -0.18}, {"ligand": "PF3", "count": 1, "distances_Å": {"Ni–P": 2.098}, "bond_order": 0.49, "relaxed_force_constant_N_per_m": 172, "ligand's_intrinsic_charge_e": -0.02}], "angles_degrees": {"C–Ni–C": [111], "C–Ni–P": [108]}, "centre's_charge_e": {"intrinsic": 0.56, "Bader": 0.35}, "dipole_moment_D": 0.43, "highest_filled_level_eV": -7.75, "orbital_gap_eV": 6.46, "zero_point_energy_kJ_per_mol": 91.8, "entropy_at_298_K_J_per_mol_K": 465, "strongest_harmonic_infrared_bands_[cm⁻¹,km/mol]": [[470, 85], [485, 73], [885, 773], [2149, 1939], [2205, 238]], "atoms_Å": "Ni 0.000 0.000 0.000; C -0.218 -1.427 -1.074; O -0.356 -2.326 -1.749; C -0.934 1.409 -0.616; O -1.525 2.295 -1.002; C 1.744 0.410 0.164; O 2.842 0.667 0.269; F -1.243 -1.942 2.181; P -0.739 -0.490 1.901; F -1.978 0.277 2.466; F 0.188 -0.342 3.150"}}, {"species": "Ni(CO)3", "name": "tricarbonylnickel", "formula": "C3NiO3", "spin": "singlet", "starts_relaxed": {"by the learned potential": 16, "by DFT, until clearly higher": 3}, "in_PBE0-D3(BJ)": {"bonds_to_the_centre": [{"ligand": "CO", "count": 3, "distances_Å": {"Ni–C": 1.783}, "bond_order": 0.69, "relaxed_force_constant_N_per_m": 247, "ligand's_intrinsic_charge_e": -0.16}], "angles_degrees": {"C–Ni–C": [120]}, "centre's_charge_e": {"intrinsic": 0.48, "Bader": 0.46}, "dipole_moment_D": 0.0, "highest_filled_level_eV": -7.44, "orbital_gap_eV": 4.66, "zero_point_energy_kJ_per_mol": 62.2, "entropy_at_298_K_J_per_mol_K": 357, "strongest_harmonic_infrared_bands_[cm⁻¹,km/mol]": [[485, 182], [516, 21], [2128, 2682]], "atoms_Å": "Ni 0.000 0.000 0.000; C 0.819 -1.039 -1.196; O 1.339 -1.700 -1.957; C 0.043 1.773 -0.182; O 0.070 2.902 -0.297; C -0.860 -0.735 1.378; O -1.407 -1.203 2.255"}}, {"species": "PF3", "name": "phosphorus trifluoride", "formula": "F3P", "smiles": "FP(F)F", "spin": "singlet"}], "notes_on_the_results": {"doubts": ["The DFT code warned of Ni(CO)3(PF3) in CCSD(T) (failed full ci check), so that method's value is less sure."]}, "run_times": ["search over shapes, conformers and spins, with the learned potential OrbMol-v2, 3 runs (4 to 11 atoms): 13 to 38 s each on 4 vCPUs (AMD EPYC).", "PBE0-D3(BJ) relaxations and vibrations, in the DFT code (11 atoms): 557 s on 8 vCPUs (AMD EPYC).", "single points in four functionals, with PBE0's charges and bond orders, in the DFT code, 2 runs (11 atoms): 87 to 122 s each on 8 vCPUs (AMD EPYC).", "PBE0-D3(BJ) relaxations and vibrations, in the DFT code, 2 runs (4 to 7 atoms): 23 to 258 s each on 4 vCPUs (AMD EPYC).", "single points in four functionals, with PBE0's charges and bond orders, in the DFT code, 4 runs (4 to 7 atoms): 13 to 88 s each on 4 vCPUs (AMD EPYC, Intel Xeon).", "CCSD(T) in a triple-zeta basis, and MP2 in a quadruple-zeta one, in the DFT code (11 atoms): 598 s on 16 vCPUs (AMD EPYC).", "CCSD(T) in a triple-zeta basis, and MP2 in a quadruple-zeta one, in the DFT code (7 atoms): 88 s on 8 vCPUs (AMD EPYC).", "CCSD(T) in a triple-zeta basis, and MP2 in a quadruple-zeta one, in the DFT code (4 atoms): 8 s on 4 vCPUs (AMD EPYC).", "PBE0-D3(BJ) single points of the two unrelaxed fragments, in the DFT code (7 atoms): 12 s on 4 vCPUs (AMD EPYC).", "ωB97M-V relaxation and vibrations, in the DFT code (11 atoms): 516 s on 16 vCPUs (AMD EPYC).", "ωB97M-V relaxation and vibrations, in the DFT code (7 atoms): 781 s on 8 vCPUs (Intel Xeon).", "ωB97M-V relaxation and vibrations, in the DFT code (4 atoms): 34 s on 4 vCPUs (AMD EPYC)."]}